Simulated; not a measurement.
{"formula": "Li2BaMg2Ge2", "space_group": "R-3m", "property": "Seebeck coefficient against doping and temperature", "of": {"carriers": "electrons"}, "method": {"name": "Boltzmann equation at a constant relaxation time, on r²SCAN's bands with spin–orbit coupling", "program": "The DFT code and BoltzTraP2 26.3.1", "known_error": "In our tests on six undoped semimetals at 300 K, it had the wrong sign in four, and missed the measured coefficients by 9 to 177 μV/K. In later tests with the DFT code on ScAs and WSi₂, whose bands overlap by over 1 eV, it had the right signs, and missed their small coefficients by up to 7 μV/K. Our only test on a doped crystal whose bands overlap by over 0.1 eV in r²SCAN was Cu₃SbSe₄, which is really a semiconductor, and there it missed measured coefficients by up to 340 μV/K. Our checks add no k-points between the lines that a note describes, so a value can occasionally be off by several times what they show, above all where many bands cross near an edge, as in a supercell."}, "notes": ["Each mass is that of one parabolic band with as many electrons and the same conductivity or Seebeck coefficient. Those are of the electrons alone, and count the undoped crystal's own among them.", "The values without an axis are for grains of all orientations side by side.", "While one sign of carrier conducts, the coefficient depends on how the relaxation time changes with energy, and not on its length. The second set of values has scattering in proportion to the density of states, which in doped crystals missed measurements by more, nearly always falling short, and sometimes had the wrong sign. Among undoped semimetals it had the measured sign in CoSi, NbP, NbAs, TaAs and ScAs, but on r²SCAN's bands not in Fe₂VAl.", "Doping only moves the Fermi level in the static crystal's bands, which is crude at 10²¹ per cm³. Phonon drag and polarons are left out, and whether the crystal can be so doped or so heated isn't calculated."], "caution": "Some of these results are doubtful; see the notes after them.", "values": {"net_doping_per_cm3": [1e+18, 1e+19, 1e+20, 1e+21], "seebeck_coefficient_microvolt_per_K": {"300 K": [-34, -38, -60, -28], "600 K": [-37, -41, -71, -56], "900 K": [-37, -40, -65, -80]}, "seebeck_coefficient_with_scattering_by_density_of_states_microvolt_per_K": {"300 K": [-17, -21, -47, -5], "600 K": [-16, -18, -39, -12], "900 K": [-17, -18, -30, -22]}, "seebeck_coefficient_by_axis_microvolt_per_K": {"a": {"300 K": [-5, -9, -44, -30], "600 K": [2, -3, -42, -60], "900 K": [4, 1, -30, -84]}, "c": {"300 K": [-91, -91, -82, -25], "600 K": [-114, -115, -116, -51], "900 K": [-123, -124, -127, -75]}}, "conductivity_over_relaxation_time_1e18_per_ohm_m_s": {"300 K": [9.5, 9.7, 12, 60], "600 K": [14, 14, 16, 58], "900 K": [19, 19, 21, 56]}, "conductivity_over_relaxation_time_by_axis_1e18_per_ohm_m_s": {"a": {"300 K": [9.3, 9.3, 11, 52], "600 K": [14, 14, 15, 50], "900 K": [19, 19, 20, 49]}, "c": {"300 K": [9.8, 10, 16, 77], "600 K": [14, 14, 19, 75], "900 K": [18, 19, 22, 70]}}, "undoped_seebeck_coefficient_microvolt_per_K": {"300 K": -34, "600 K": -36, "900 K": -37}, "undoped_seebeck_coefficient_with_scattering_by_density_of_states_microvolt_per_K": {"300 K": -16, "600 K": -15, "900 K": -16}, "undoped_seebeck_coefficient_by_axis_microvolt_per_K": {"a": {"300 K": -4, "600 K": 2, "900 K": 4}, "c": {"300 K": -91, "600 K": -114, "900 K": -123}}, "undoped_conductivity_over_relaxation_time_1e18_per_ohm_m_s": {"300 K": 9.5, "600 K": 14, "900 K": 19}, "undoped_conductivity_over_relaxation_time_by_axis_1e18_per_ohm_m_s": {"a": {"300 K": 9.3, "600 K": 14, "900 K": 19}, "c": {"300 K": 9.8, "600 K": 14, "900 K": 18}}, "undoped_carriers_of_each_sign_per_cm3": {"300 K": 6.8e+19, "600 K": 1e+20, "900 K": 1.6e+20}, "fermi_level_above_the_conduction_band_bottom_eV": {"300 K": [0.05, 0.06, 0.09, 0.34], "600 K": [0.05, 0.05, 0.09, 0.33], "900 K": [0.04, 0.05, 0.08, 0.31]}, "conductivity_mass_in_electron_masses": {"300 K": [0.34, 0.34, 0.35, 0.47], "600 K": [0.37, 0.37, 0.38, 0.48], "900 K": [0.41, 0.41, 0.41, 0.51]}, "seebeck_mass_in_electron_masses": {"300 K": [0.92, 0.92, 0.92, 0.93], "600 K": [0.92, 0.92, 0.92, 0.96], "900 K": [0.94, 0.94, 0.94, 0.99]}, "highest_power_factor_over_relaxation_time_1e10_W_per_m_K2_s": {"300 K": 7.1, "600 K": 21, "900 K": 36}, "doping_at_that_power_factor_per_cm3": {"300 K": 3e+20, "600 K": 5e+20, "900 K": 9e+20}, "seebeck_coefficient_at_that_power_factor_microvolt_per_K": {"300 K": -54, "600 K": -76, "900 K": -85}, "overlap_of_these_bands_eV": 0.15}, "structure": {"cell": {"a": 4.592, "c": 26.227}, "sites": [["Li", "6c", 0, 0, 0.4303], ["Ba", "3a", 0, 0, 0], ["Mg", "6c", 0, 0, 0.1359], ["Ge", "6c", 0, 0, 0.2422]], "relaxed_in": "r²SCAN", "starting_structure": "a measured one from the Crystallography Open Database"}, "ground_state": {"method": "r²SCAN", "program": "dft", "energy_above_hull_meV_per_atom": 0, "magnetic_order": "none"}, "notes_on_the_results": {"notes": ["The undoped crystal's own electrons and holes change the coefficient by 10 μV/K or more up to 10²⁰ per cm³ at 300 K, up to 10²⁰ at 600 K and up to 10²⁰ at 900 K, and the second set's often at heavier doping and lower temperature too. Those values hang on the overlap, and on giving electrons and holes the same relaxation time. r²SCAN can close a real gap. HSE06 gives these bands no gap.", "The bands have an overlap of 0.15 eV, against an overlap of 0.09 eV without spin–orbit coupling. A narrow gap or an overlap can change much with the method, and these results with it.", "Within 0.3 eV of their bottom, the conduction bands have minima at the zone-boundary point k = (0, 0.5, 1) (3 valleys). Here k is in the reciprocal axes of the conventional cell. Valleys with a barrier of under 15 meV between them count as one. Where two bands cross, the interpolation can make the crossing look like a valley.", "The sums count the calculated bands' states within 1.2 eV of the band edges, with BoltzTraP2's limit on the Fermi function's argument (fd._FD_XMAX) set to 60. For the second set, our script finds the mean squared velocity at each energy in bins of 0.005 meV, on up to eight randomly shifted k-meshes.", "BoltzTraP2 interpolated the bands from 835 k-points that symmetry leaves distinct, and misses further points near the edges by about 1 meV. The crystal's lattice planes lie up to 8.7 Å apart, so each k-point near a band edge was put on a line of 16 across the zone, at right angles to those planes. As a check, the sums were repeated with lines of half as many, and with a Fourier series that is smoother from one line to the next, and on a coarser mesh of the interpolated bands, each time with other random shifts. That changes the given tables of Seebeck coefficients and conductivities by 1% or less, with a coefficient's size taken as at least 86 μV/K and at most 500.", "If the real crystal has a gap, even HSE06 may leave it too narrow or closed, since the structure was relaxed without one, which can move the bonds that set it.", "The undoped values hang on the overlap, and the coefficient above all on the assumption that electrons and holes have the same relaxation time.", "The highest power factor is sought among the dopings of 10¹⁷ to 10²¹ per cm³ that give the coefficient the carriers' own sign, and leave the Fermi level within 0.5 eV of the overlap. At 300, 600 and 900 K its coefficient is under 100 μV/K in size, so the carriers' own conduction of heat would leave a poor thermoelectric.", "The remaining notes are on the crystal's structure and ground state.", "The ground state's bands, in r²SCAN, touch or overlap only slightly, and that functional can close a real gap."]}, "run_times": {"this_property": ["r²SCAN+SOC single point with band energies, 3 runs (7 atoms, 392 k-points): from 10 s (bands at 35 k-points) to 28 s (bands at 215 k-points) on 16 vCPUs (AMD EPYC), summing to 56 s.", "r²SCAN+SOC single point with band energies, 2 runs (7 atoms, 392 k-points): 82 s (bands at 249 k-points) and 3.0 min (bands at 250 k-points) on 4 vCPUs (Intel Xeon).", "BoltzTraP2, band interpolation and Boltzmann transport, 4 runs (7 atoms, 7 bands): from 14 s to 28 s (both of those: 835 irreducible k-points) on 4 vCPUs (AMD EPYC), summing to 73 s.", "BoltzTraP2, band interpolation and search for valleys (7 atoms, 7 bands, 342 irreducible k-points): 3 s on 4 vCPUs (AMD EPYC).", "Together these used 37 vCPU-minutes."]}}